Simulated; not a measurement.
{"formula": "Co8FeS8", "space_group": "Fm-3m", "property": "optical response and colour of a metal", "method": {"name": "r²SCAN", "program": "dft", "known_error": "In our tests on 21 metals, its reflectance near 633 nm missed the measured one by 4 percentage points in the median, but by 19 to 28 in copper, TiN and AuAl₂, and in an earlier test by 38 in VN."}, "notes": ["The spectrum is that of independent particles, without local fields or spin–orbit coupling. The free electrons' damping isn't calculated, but taken as 0.1 eV. The transitions between bands are smeared by 0.1 eV, and their lifetimes, which would smooth peaks and dips, are left out.", "A reflectance is a flat surface's at normal incidence, and the colour is that of its mirror reflection in daylight. They and ε are means over polarisations. The film is free-standing and has that mean ε, and the sunlight is AM1.5G. The sphere is far smaller than the wavelength, and a value for a range is a mean over photon energy.", "These are the figures of the magnetic order that is given, and can change much with that order. The plasma energy and colour can be far off if the moments are false.", "The lowest plasmon is taken as the first energy at which ε₁ rises through zero with an ε₂ under 2, or under 5 if that zero is sharp. The strongest peak of energy loss can lie far higher."], "caution": "The crystal's structure or ground state is in some doubt; see the notes after the results.", "values": {"unscreened_plasma_energy_of_free_electrons_eV": 2.23, "lowest_plasmon_eV": 4.69, "interband_onset_eV": null, "width_of_clear_window_above_plasmon_eV": 0.0, "reflectance_percent": {"450 nm": 65, "550 nm": 64, "633 nm": 58, "650 nm": 56}, "permittivity_at_633_nm": {"ε1": 17, "ε2": 34}, "interband_ε2": {"0.5 eV": 38, "0.75 eV": 41, "1 eV": 28, "1.25 eV": 19, "1.5 eV": 17, "2 eV": 37, "3 eV": 12, "5 eV": 1.9}, "colour_CIELAB": {"L*": 84, "a*": -3, "b*": -1, "C*": 3}, "sunlight_absorbed_by_an_opaque_piece_percent": 43, "daylight_through_a_10_nm_film_percent": 12, "absorption_of_a_small_sphere_in_water_um2_per_um3": {"400 to 700 nm": 11, "700 to 1350 nm": 4.3}, "mean_interband_ε2_from_800_to_2500_nm": 29}, "structure": {"cell": {"a": 9.692}, "sites": [["Co", "32f", 0.3743, 0.3743, 0.3743], ["Fe", "4a", 0, 0, 0], ["S", "8c", 0.25, 0.25, 0.25], ["S", "24e", 0.2356, 0, 0]], "relaxed_in": "r²SCAN", "starting_structure": "a calculated one from the Materials Project"}, "ground_state": {"method": "r²SCAN", "program": "dft", "energy_above_hull_meV_per_atom": 76, "magnetic_order": "ferrimagnetic", "kind_of_order_is_decided_in_this_method": false}, "notes_on_the_results": {"notes": ["The mean ε₁ first rises through zero at 0.32 eV, but with an ε₂ of 46 that is too damped to count as a plasmon. The lowest zero that is sharp, or has little loss, is the plasmon at 4.69 eV.", "Up to 8 eV, the mean ε₂ of the transitions between bands has local peaks of 43 at 0.6 eV, 40 at 2.1 eV, 6.3 at 3.9 eV and 6.6 at 7.0 eV. It is already over 1 at 0.3 eV, the lowest energy that is looked at, so no onset is given. It is over 1 at the plasmon, so no clear window, in which it would stay under 1, opens there.", "Between 0.5 and 5 eV, a small sphere of it in water absorbs with its most prominent peak at 4.46 eV, where its cross-section for each volume is 136 μm² per μm³ and ε is −2.1 + 2.8i. The sphere's plasmon needs ε₁ near −3.5 and a small ε₂.", "The remaining notes are on the crystal's structure and ground state.", "The magnetic order is undecided, since the lowest states are too close to rank with confidence. DFT often gives a metal weak moments that the real one lacks, so this one's may not be real."]}, "run_times": {"this_property": ["r²SCAN single point with independent-particle optics (17 atoms, 432 k-points, 117 empty bands, spin-polarised): 12 min on 16 vCPUs (AMD EPYC)."]}}